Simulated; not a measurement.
{"formula": "CdSiAsP", "space_group": "I2_12_12_1", "property": "point defect", "of": {"defect": "C on As's site"}, "method": {"name": "DD-RSH-CAM supercell at one k-point, with the atoms held where r²SCAN left them after a search in PBEsol, and corrected for its size", "program": "VASP 6.6.1, with our DFT code for the band gap and the permittivities, and pydefect 0.10.1 for the correction", "known_error": "Four deep acceptors' levels were 0.4 to 1.2 eV deeper than measured."}, "notes": ["Charges from +1 to −1 were calculated, in a supercell of 48 atoms whose images lie 10.7 Å apart. There, at one mean-value k-point, away from Γ, VASP relaxed seven defect structures with PBEsol, and then, with r²SCAN, the best at each charge that the defect held. A relaxation stops, often at its first step in the second functional, once it is predicted to gain under 4 meV more in the first or 8 meV in the second, and that gain is counted. One that runs out of steps may have up to 50 meV left. The size correction (after Kumagai and Oba) uses a static permittivity of 12.6 to 13.2 by axis.", "Only the nearest neighbours are listed, so longer bonds may be left out.", "The remaining notes are on the crystal's structure and ground state.", "The gap in r²SCAN is typically 20 to 30% too narrow, by our tests."], "caution": "Some of these results are doubtful; see the notes after them.", "values": {"host_band_gap_eV": 1.84, "stable_charges": null, "transition_levels": [{"charges": "+1/-1", "above_valence_band_eV": null, "below_conduction_band_eV": null}]}, "structure": {"cell": {"a": 5.766, "b": 5.846, "c": 10.705}, "sites": [["Cd", "4c", 0, 0.25, 0.1173], ["Si", "4c", 0, 0.25, 0.6208], ["As", "4a", 0.2884, 0, 0.25], ["P", "4b", 0.25, 0.5485, 0]], "relaxed_in": "r²SCAN", "starting_structure": "a calculated one, made by putting other elements into a structure from the Materials Project or the Crystallography Open Database and relaxing it with the learned potential PET-OMat"}, "ground_state": {"method": "r²SCAN", "program": "our DFT code", "energy_above_hull_meV_per_atom": 6, "magnetic_order": "none"}, "notes_on_the_results": {"notes": ["VASP then ran DD-RSH-CAM on two of the defect's structures and on the perfect cell, with the atoms held. Those are the states that were stable in r²SCAN or might become so, and the hybrid hasn't tested any other charge. The valence-band top is the perfect cell's highest level, moved by r²SCAN's step from its k-point to the true top, and the gap of 1.8 eV is DD-RSH-CAM's by our DFT code. DD-RSH-CAM's share of exact exchange falls from 100% at short range to 10% at long range, which is the inverse of the crystal's electronic permittivity, and is half way between at 0.4 Å.", "The study in r²SCAN has these doubts. At a charge of +1, but for the move of the valence-band top to HSE06's, holes are bound hardly more deeply than in the perfect crystal, if at all, and may lie on the host. So that charge isn't counted. Whether a charge more positive than −1 is stable isn't known, since that turns on an energy that this method can't give. The hybrid ran only on its structures, so a level beside a charge of +1 isn't settled here either.", "As the Fermi level rises through the gap, the defect's charge seems to go from +1 to −1. (+1/−1) isn't settled, and came out 0.28 eV above the valence-band top and 1.56 eV below the conduction-band bottom. It takes more than one electron at once (negative U), and there the charge 0 lies 0.25 eV higher by a hydrogen-like estimate.", "Counting from the valence-band top, the study from r²SCAN's energies, in HSE06's gap of 1.8 eV, has (+1/−1) at 0.16 eV. That puts (+1/−1) 1.69 eV below HSE06's conduction-band bottom. Not all of that study's levels are settled.", "At a charge of −1, it has 2 Si at 1.85 Å and 2 Cd at 2.31 Å, where As had 2 Si at 2.35 Å and 2 Cd at 2.63 Å. At a charge of +1, it has 2 Si at 1.80 to 1.83 Å and 2 Cd at 2.31 Å, where As had 2 Si at 2.35 Å and 2 Cd at 2.63 Å, and 2 P atoms have moved 0.7 Å off their sites."]}, "run_times": {"this_property": ["Our DFT code, r²SCAN DFPT permittivity and Born charges with their ground state (8 atoms, 128 k-points, further k-points of its own for the field's response): 25 s on 16 vCPUs (AMD EPYC).", "Our DFT code, RPA@r²SCAN dielectric matrix at one q-point with its ground state (8 atoms, 4 k-points, 753 empty bands, 150 eV screening cutoff): 13 s on 16 vCPUs (AMD EPYC).", "Our DFT code, DD-RSH-CAM single point (8 atoms, 75 k-points): 42 s on 16 vCPUs (AMD EPYC).", "Our DFT code, DD-RSH-CAM's screened stand-in single point with band energies (8 atoms, 75 k-points, bands at 5 k-points): 74 s on 16 vCPUs (AMD EPYC).", "Our DFT code, r²SCAN single point (8 atoms, 72 k-points): 8 s on 4 vCPUs (AMD EPYC).", "Our DFT code, HSE06 single point with band energies (8 atoms, 75 k-points, bands at 5 k-points): 75 s on 16 vCPUs (AMD EPYC).", "Our DFT code, r²SCAN single point with band energies (8 atoms, 5×5×5 k-mesh, bands at 4 k-points): 13 s on 4 vCPUs (AMD EPYC).", "Our DFT code, r²SCAN DFPT Γ-point phonons, permittivity and Born charges with their ground state (8 atoms, 128 k-points, further k-points of its own for the field's response): 43 s on 16 vCPUs (AMD EPYC).", "pydefect, finite-size charge corrections, 8 runs: 2 to 3 s each on 4 vCPUs, summing to 19 s.", "Its runs, timed or not, include those on the perfect crystal, and the semilocal search for the defect's structures."]}}